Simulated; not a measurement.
{"formula": "ScF3", "space_group": "Pm-3m", "property": "point defect", "of": {"defect": "Cr on Sc's site"}, "method": {"name": "r²SCAN supercell at one k-point, searched from several starting structures in PBEsol, corrected for its size, and set against HSE06's band edges", "program": "VASP 6.6.1, with our DFT code for the band edges and the permittivity, and pydefect 0.10.1 for the correction", "known_error": "Twenty-nine levels of Ti to Cu, nearly all in tetrahedral semiconductors, were 0.2 eV from measured ones on average, but both in gaps of over 3.5 eV were 0.8 too high; formation energies were 0.5 eV off for Schottky and Frenkel pairs, nearly all in halides, and a like calculation of neutral oxygen vacancies was 0.8 eV off."}, "notes": ["Only the nearest neighbours are listed, so longer bonds may be left out.", "The remaining notes are on the crystal's structure and ground state.", "The gap of a halide in r²SCAN is typically 25 to 35% too narrow, by our tests."], "caution": "Some of these results are doubtful; see the notes after them.", "values": {"stable_charges": null, "transition_levels": null, "formation_energy_with_fermi_level_at_valence_band_top_eV": null, "formation_energy_with_fermi_level_in_mid_gap_eV": null}, "structure": {"cell": {"a": 4.03}, "sites": [["Sc", "1a", 0, 0, 0], ["F", "3d", 0.5, 0, 0]], "relaxed_in": "r²SCAN", "starting_structure": "a calculated one from the Materials Project"}, "ground_state": {"method": "r²SCAN", "program": "our DFT code", "energy_above_hull_meV_per_atom": 0, "magnetic_order": "none"}, "notes_on_the_results": {"notes": ["Charges from +3 to −1 were calculated, in a supercell of 48 atoms whose images lie 9.9 Å apart. There, at one mean-value k-point, away from Γ, VASP relaxed 32 defect structures with PBEsol, and then, with r²SCAN, the best at each charge that the defect held. A relaxation stops, often at its first step in the second functional, once it is predicted to gain under 4 meV more in the first or 8 meV in the second, and that gain is counted. One that runs out of steps may have up to 50 meV left. The size correction (after Kumagai and Oba) uses a static permittivity of 7.4.", "The band edges are HSE06's, by our DFT code, 8.8 eV apart. Aligned by the mean electrostatic potential, HSE06's valence-band top lies 1.04 eV below r²SCAN's, and its conduction-band bottom 0.73 eV above r²SCAN's, whose gap is 7.03 eV with the supercell's settings. Unless it is said below, a deep level stays put while those edges move, so its depth changes by that edge's shift.", "The defect's levels aren't settled, since at a charge of +2 a run didn't finish or didn't settle.", "The study goes on without counting those runs of the defect, so none of the numbers below is settled. As the Fermi level rises through the gap, the defect's charge goes from +3 to +2, then +1, then 0, then −1. (+3/+2) lies 0.18 eV above the valence-band top and 8.62 eV below the conduction-band bottom. (+2/+1) lies 1.44 eV above the valence-band top and 7.36 eV below the conduction-band bottom. (+1/0) lies 2.90 eV above the valence-band top and 5.90 eV below the conduction-band bottom. (0/−1) lies 7.39 eV above the valence-band top and 1.41 eV below the conduction-band bottom.", "At a charge of +3, it has 6 F at 1.74 Å, where Sc had 6 F at 2.02 Å. At a charge of +2, with one unpaired electron and 92% of the atoms' spin on one Cr, it has 6 F at 1.77 to 1.79 Å, where Sc had 6 F at 2.02 Å. At a charge of +1, with two unpaired electrons and 98% of the atoms' spin on one Cr, it has 6 F at 1.84 Å, where Sc had 6 F at 2.02 Å. At a charge of 0, with three unpaired electrons and 97% of the atoms' spin on one Cr, it has 6 F at 1.92 Å, where Sc had 6 F at 2.02 Å. At a charge of −1, with four unpaired electrons and 96% of the atoms' spin on one Cr, it has 6 F at 2.00 to 2.14 Å, where Sc had 6 F at 2.02 Å.", "Formation energy, not settled: 0.08 eV with the Fermi level in mid-gap (−4.44 eV at the valence-band top and −1.33 eV at the conduction-band bottom), under the conditions of growth that favour the defect most, with chemical potentials, counted from the elements at 0 K, of −9.17 eV for Cr and −13.75 eV for Sc, in equilibrium with solid ScCrF₆ from our own calculations. Where the energy is below zero, the defect would form until it had moved the Fermi level.", "At a charge of +1 the defect can capture an electron from the conduction-band bottom, which frees 5.90 eV. Its luminescence isn't settled, since its levels aren't, so these numbers are only for information. The atoms then move, by 1.4 amu^½ Å in mass-weighted distance, and give 1.58 eV to phonons, so the emission peaks at 4.32 eV. Of that relaxation, 0.67 eV is the correction for the cell's size, mostly for the ions' polarisation beyond it. The motion and its forces are only those within the cell. By the forces that set off that motion, the phonons' mean energy is 75 meV, and so the Huang–Rhys factor is 21. That makes the band 0.81 eV wide at half its height in the cold, and 0.86 eV at 300 K. The two states' parabolas cross 2.9 eV up, which is the classical barrier to capture without light. Any error in HSE06's gap passes into these energies.", "At a charge of +3, +2, +1 and −1 at least one starting structure didn't settle, or rearranged the whole cell, and is left out. Where Cr has a partly filled d or f shell, its levels are less sure, since r²SCAN misplaces such a shell. That near the valence-band top, and at so high a charge, (+3/+2) may not lie in the gap at all, given the error of the correction for the cell's size.", "The remaining notes are on the crystal's structure and ground state.", "The crystal's relaxation began in space group R32 with 4 atoms in the primitive cell, and ended within 0.03 Å of the higher symmetry of space group Pm-3m."]}, "run_times": {"this_property": ["Our DFT code, r²SCAN single point (4 atoms, 128 k-points): 5 s on 4 vCPUs (AMD EPYC).", "Our DFT code, HSE06 single point with band energies (4 atoms, 5×5×5 k-mesh, bands at 1 k-point): 17 s on 16 vCPUs (AMD EPYC).", "Our DFT code, r²SCAN single point with band energies (4 atoms, 7×7×7 k-mesh, bands at 4 k-points): 3 s on 4 vCPUs (AMD EPYC).", "Our DFT code, r²SCAN DFPT Γ-point phonons, permittivity and Born charges with their ground state (4 atoms, 128 k-points, further k-points of its own for the field's response): 9 s on 4 vCPUs (AMD EPYC).", "pydefect, finite-size charge corrections, 21 runs: 2 to 3 s each on 4 vCPUs (AMD EPYC), summing to 58 s.", "Its runs, timed or not, include those on the perfect crystal, and any on an element, but not those behind its hull of competing phases."]}}